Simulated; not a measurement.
{"formula": "CaCo2SiAs", "space_group": "I4mm", "property": "relaxed structure and formation energy", "method": {"name": "r²SCAN", "program": "dft", "known_error": "On magnetic metals in our tests, it missed measured formation enthalpies by 0.08 eV per atom and volumes by 2% on average. Its competing phases and elements may have used any of our builds. Put on one zero, their energies agreed within 0.13 meV per atom in nine of ten, but about one magnetic run in fifty ended in another state."}, "notes": ["A learned potential took the relaxation's first steps, and DFT finished it. No distortion of lower symmetry was looked for, except any that an order of spins or orbitals brings, so the crystal may be unstable against one.", "The hull is built from a list of measured and predicted phases of these elements, in the same method. Most of those were relaxed by a learned potential and then loosely by DFT, which in a few left the potential's cell as it was.", "In our tests the cohesive energies of 22 transition metals missed by 0.4 eV per atom on average, and a compound carries its elements' errors in proportion.", "The states at the Fermi level are averaged over about 0.1 eV.", "Our list of phases has no other structure of this formula, so none was compared.", "r²SCAN puts the magnetic metals Cr, Fe and Co too low in energy beside many of their compounds, so one that has been made can seem unstable, most of all where that element is among its competing phases. In our tests, the formation energies of CoSb, Co₂P, Zr₂Co, HfCo₂, FeGe, FeSi and Cr₃Si lay about 0.1 to 0.2 eV per atom above measured ones, but those of Pt's alloys with Cr or Fe (CrPt₃, FePt, FePt₃ and Fe₃Pt) lay about as far below.", "r²SCAN can give a metal moments that are too large, or that the real one lacks, and can choose the wrong order."], "caution": "Some of these results are doubtful; see the notes after them.", "values": {"formation_energy_eV_per_atom": -0.585, "energy_above_hull_meV_per_atom": 122, "cohesive_energy_eV_per_atom": 4.4, "band_gap_eV": 0.0, "states_at_fermi_level_per_eV_per_atom": 0.48, "unenhanced_sommerfeld_coefficient_mJ_per_K2_per_mol_of_atoms": 1.14, "density_g_per_cm3": 5.64, "volume_Å3_per_atom": 15.37, "magnetic_order": "antiferromagnetic", "kind_of_order_is_decided_in_this_method": true, "net_moment_μB_per_formula_unit": 0.0, "dimensions_of_bonding": 3, "is_polar": true, "nearest_neighbours_Å": {"Co–Si": 2.25, "Co–As": 2.32, "Ca–As": 3.06}, "neighbours": {"Ca": "4 As at 3.06 Å and 4 Si at 3.09 Å [1 more As at 3.70 Å]", "Co": "2 Si at 2.25 Å, 2 As at 2.32 Å and 4 Co at 2.78 Å", "Si": "4 Co at 2.25 Å, 1 As at 2.65 Å and 4 Ca at 3.09 Å [1 more Ca at 3.62 Å]", "As": "4 Co at 2.32 Å, 1 Si at 2.65 Å and 4 Ca at 3.06 Å"}, "shortest_distances_of_other_pairs_Å": {"Ca–Co": 3.14, "Ca–Ca": 3.93, "Si–Si": 3.93}, "lowest_mixture_of_other_formulas": [{"formula": "CaAs", "space_group": "P-62m", "share_of_atoms": 0.4, "formation_energy_eV_per_atom": -1.288, "structure_is_from": "the Materials Project"}, {"formula": "Co3Si", "space_group": "Fm-3m", "share_of_atoms": 0.4, "formation_energy_eV_per_atom": -0.24, "structure_is_by_analogy": true}, {"formula": "CoSi", "space_group": "P2_13", "share_of_atoms": 0.2, "formation_energy_eV_per_atom": -0.479, "structure_is_from": "the Materials Project"}], "energy_above_that_mixture_meV_per_atom": 122}, "structure": {"cell": {"a": 3.928, "c": 9.964}, "sites": [["Ca", "2a", 0, 0, 0], ["Co", "4b", 0, 0.5, 0.2463], ["Si", "2a", 0, 0, 0.6367], ["As", "2a", 0, 0, 0.3709]], "relaxed_in": "r²SCAN", "before_relaxation": {"source": "a calculated one from the Open Quantum Materials Database", "space_group": "I4mm", "cell": {"a": 3.914, "c": 10}, "sites": [["Ca", "2a", 0, 0, 0], ["Co", "4b", 0, 0.5, 0.2456], ["Si", "2a", 0, 0, 0.6335], ["As", "2a", 0, 0, 0.374]]}}, "notes_on_the_results": {"notes": ["Through its 4 As, Ca shares edges with 4 Ca, and corners with 4 Ca (Ca–As–Ca 130°). That count leaves out Co and Si.", "The formation energy is relative to fcc Ca, ferromagnetic fcc Co (lower in r²SCAN than its usual form), diamond Si and black As (not its usual form).", "In its magnetic order, a distortion strains the crystal by up to 1.1%, which is averaged out in the structure that is given."]}, "run_times": {"relaxation_and_ground_state": ["The learned potential PET-OMat, first guess at the structure, which DFT may not use (5 atoms): 11 s on 4 vCPUs (Intel Xeon).", "r²SCAN single point, 14 runs: from 7 s (5 atoms, 400 k-points, light settings) to 39 s (20 atoms, 100 k-points, spin-polarised, light settings) on 4 vCPUs, summing to 4.9 min.", "r²SCAN single point, 4 runs (spin-polarised): from 18 s (20 atoms, 144 k-points, light settings) to 40 s (20 atoms, 128 k-points, light settings) on 16 vCPUs (AMD EPYC), summing to 1.7 min.", "r²SCAN relaxation, 2 runs (5 atoms, 512 k-points, 6 steps): 25 s and 49 s (spin-polarised) on 4 vCPUs (Intel Xeon).", "r²SCAN relaxation (10 atoms, 256 k-points, spin-polarised, 5 steps): 17 s on 16 vCPUs (AMD EPYC).", "r²SCAN single point with band energies (10 atoms, 600 k-points, bands at 252 k-points, spin-polarised): 44 s on 16 vCPUs (AMD EPYC).", "Together these used 69 vCPU-minutes."]}}